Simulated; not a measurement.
{"formula": "La3Mg2Pd4", "space_group": "C2/m", "property": "orbital make-up of the electronic states", "method": {"name": "r²SCAN, with Löwdin's projections of the states", "program": "our DFT code", "known_error": "In our tests on 61 crystals, our DFT code and VASP agreed within 0.05 eV on a centre and 1 point on a share nine times in ten, but another choice of orbitals often changes a share by 10 to 60% of itself, and typically moves a centre by 0.1 eV, or by 0.3 for an early metal's d and 0.7 for a metal's p."}, "notes": ["Our DFT code projects the states on free atoms' orbitals, made orthogonal by Löwdin's method, and our own script averages over energy, so counts and shares are approximate.", "A shell's centre is the mean energy of the middle 80% of its filled states, over all its element's atoms, and its marks are the means around their 10% and 90% points. Its count includes its share of the bonds, so a formally empty shell has one too.", "Energies are from the Fermi level, and states are counted down to −12 eV, or −17 for La 5d. A shell may have gaps between its marks, so its centre is a mean and needn't be a level. Weight in a distant band can pull a mark far out, and the centre too.", "Densities of states are of both spins, and are converged to about 5%, except beside narrow peaks and in dips. Those at the Fermi level are averaged over about 0.1 eV, so beside a steep edge they take in its tail.", "The rest of the states lies in shells that aren't named, such as most elements' outer s, or in no orbital, as between the atoms. Most metals' empty p shells aren't projected on, so their neighbours' counts and shares take in part of that weight.", "The d shell of La is wide enough to take in part of the neighbours' states, so its weight in the filled states and at the Fermi level can be too high.", "The f shell of La is empty in the free atom, so its count is mixed in from other states, and its weight in the filled states and at the Fermi level depends much on the projection."], "structure": {"cell": {"a": 10.404, "b": 4.458, "c": 9.167, "beta": 95.64}, "sites": [["La", "2a", 0, 0, 0], ["La", "4i", 0.3751, 0, 0.6164], ["Mg", "4i", 0.3213, 0, 0.2082], ["Pd", "4i", 0.0861, 0, 0.6337], ["Pd", "4i", 0.2863, 0, 0.9103]], "relaxed_in": "r²SCAN", "starting_structure": "a calculated one from the Alexandria database"}, "values": {"filled_shells": {"La 5d": {"electrons_per_atom": 2.2, "centre_eV": -2.04, "lower_mark_eV": -4.2, "upper_mark_eV": -0.2}, "La 4f": {"electrons_per_atom": 0.2, "centre_eV": -2.16, "lower_mark_eV": -3.8, "upper_mark_eV": -0.2}, "Pd 4d": {"electrons_per_atom": 9.4, "centre_eV": -3.25, "lower_mark_eV": -4.1, "upper_mark_eV": -2.4}}, "states_at_the_fermi_level_per_eV_per_atom": 0.63, "mean_states_per_eV_per_atom_in_ranges_from_the_fermi_level": {"−1.5 to 0 eV": 0.49, "−0.3 to 0 eV": 0.62, "0 to 0.3 eV": 0.58, "0 to 1.5 eV": 0.87}, "shares_at_the_fermi_level_percent": {"La 5d": 57, "Pd 4d": 10, "La 4f": 4, "the rest": 29}, "states_at_the_fermi_level_per_eV_per_atom_of_its_element": {"La 5d": 1.08, "La 4f": 0.083, "Pd 4d": 0.14}}, "ground_state": {"method": "r²SCAN", "program": "our DFT code", "energy_above_hull_meV_per_atom": 42, "magnetic_order": "none"}, "notes_on_the_results": {"notes": ["Within 1.5 eV of the Fermi level the density of states, per eV and atom and averaged over about 0.1 eV, is highest (1.13) at +1.20 eV. Within 1.5 eV of the Fermi level it is lowest (0.32) at the lower end of that range."]}, "run_times": {"this_property": ["Our DFT code, r²SCAN single point with density of states (9 atoms, 324 k-points, 2,048-point k-mesh for the density of states): 54 s on 16 vCPUs (AMD EPYC)."]}}